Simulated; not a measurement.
{"formula": "VTe2", "space_group": "P6_3/mmc", "property": "optical response and colour of a metal", "method": {"name": "r²SCAN+rVV10", "program": "dft", "known_error": "In our tests on 21 metals, its reflectance near 633 nm missed the measured one by 4 percentage points in the median, but by 19 to 28 in copper, TiN and AuAl₂, and in an earlier test by 38 in VN."}, "notes": ["The spectrum is that of independent particles, without local fields or spin–orbit coupling. The free electrons' damping isn't calculated, but taken as 0.1 eV. The transitions between bands are smeared by 0.1 eV, and their lifetimes, which would smooth peaks and dips, are left out.", "A reflectance is a flat surface's at normal incidence, and the colour is that of its mirror reflection in daylight. They and ε are means over polarisations. The film is free-standing and has that mean ε, and the sunlight is AM1.5G. The sphere is far smaller than the wavelength, and a value for a range is a mean over photon energy. The dip is the lowest clear local minimum from 390 to 750 nm, and its place is only rough.", "These are the figures of the magnetic order that is given, and can change much with that order. The plasma energy and colour can be far off if the moments are false. Local fields would change ε most for light polarised perpendicular to its layers.", "The lowest plasmon is taken as the first energy at which ε₁ rises through zero with an ε₂ under 2, or under 5 if that zero is sharp. The strongest peak of energy loss can lie far higher. Over 8 eV ε₁ often grazes zero, so the plasmon can be many eV wide, and another zero could have counted. Its energy hasn't been tested against measurement.", "The remaining notes are on the crystal's structure and ground state.", "r²SCAN+rVV10 can give a metal moments that are too large, or that the real one lacks, and can choose the wrong order."], "caution": "The crystal's structure or ground state is in some doubt; see the notes after the results.", "structure": {"cell": {"a": 3.665, "c": 13.235}, "sites": [["V", "2b", 0, 0, 0.25], ["Te", "4f", "1/3", "2/3", 0.1216]], "relaxed_in": "r²SCAN+rVV10", "starting_structure": "a calculated one from the Alexandria database"}, "values": {"unscreened_plasma_energy_of_free_electrons_eV": 1.66, "least_unscreened_plasma_energy_over_polarisations_eV": 1.5, "polarisation_of_plasmon_and_onset": "along c", "lowest_plasmon_eV": 18.55, "interband_onset_eV": 0.53, "reflectance_percent": {"450 nm": 43, "550 nm": 40, "633 nm": 41, "650 nm": 41}, "permittivity_at_633_nm": {"ε1": 8.6, "ε2": 13}, "dip_in_reflectance": {"wavelength_nm": 580, "reflectance_percent": 40}, "interband_ε2": {"0.5 eV": 1.2, "0.75 eV": 15, "1 eV": 17, "1.25 eV": 12, "1.5 eV": 14, "2 eV": 12, "3 eV": 18, "5 eV": 5.5}, "colour_CIELAB": {"L*": 70, "a*": 0, "b*": -3, "C*": 3}, "sunlight_absorbed_by_an_opaque_piece_percent": 56, "daylight_through_a_10_nm_film_percent": 33, "width_of_hyperbolic_range_eV": 0.0, "absorption_of_a_small_sphere_in_water_um2_per_um3": {"400 to 700 nm": 9.8, "700 to 1350 nm": 4.7}, "mean_interband_ε2_from_800_to_2500_nm": 13}, "ground_state": {"method": "r²SCAN+rVV10", "program": "dft", "energy_above_hull_meV_per_atom": 139, "magnetic_order": "antiferromagnetic"}, "notes_on_the_results": {"notes": ["The free electrons' plasma energy is 1.66 eV (1.5 across c and 1.9 along c). The plasmon is given for light polarised along c, where the crystal conducts best. That polarisation's ε₁ first rises through zero at 0.36 eV, but with an ε₂ of 7.7 that is too damped to count as a plasmon. The lowest zero that is sharp, or has little loss, is the plasmon at 18.55 eV.", "Up to 8 eV, the mean ε₂ of the transitions between bands has local peaks of 20 at 0.9 eV, 17 at 1.7 eV and 19 at 3.1 eV. For light polarised along c, the ε₂ of the transitions between bands first reaches 1 at 0.53 eV. A clear window, in which it stays under 1 just above the plasmon, is looked for only where the plasmon lies under 5 eV.", "At 633 nm, by axis, ε is 7.6 + 16i across c and 11 + 6.0i along c. Depending on the polarisation, it reflects 45% across c and 32% along c, a contrast of 13 points.", "Between 0.5 and 5 eV, a small sphere of it in water absorbs with its most prominent peak at 1.48 eV, where its cross-section for each volume is 6.8 μm² per μm³ and ε is 1.4 + 7.3i for the polarisation that absorbs most. By 5 eV that cross-section has risen further, to 92. The sphere's plasmon needs ε₁ near −3.5 and a small ε₂.", "From 4.98 eV to 6.08 eV, ε₁ is negative for one polarisation and positive for another, and that is the widest of several such stretches. But to count as hyperbolic it has to be larger in size than ε₂ in both, and no such range is 0.05 eV wide. Within that stretch it comes nearest at 5.92 eV, where ε is −0.79 + 3.3i across c and 1.2 + 7.5i along c.", "The remaining notes are on the crystal's structure and ground state.", "The crystal lies 139 meV per atom above another structure of this formula, one built by analogy with a form of MnTe₂, in space group Pa-3.", "Another structure of this formula, one from the Materials Project in space group P-3m1, lies 35 meV per atom below the crystal.", "The V ions lie on a symmetry axis and, by a rough count from the net moment, may have their d level partly filled, and no run started from a Jahn–Teller distortion that alternates from ion to ion. So r²SCAN+rVV10 could have missed a gap that needs such a distortion, or an order of the orbitals or charges."]}, "run_times": {"this_property": ["r²SCAN+rVV10 single point with independent-particle optics (6 atoms, 784 k-points, 99 bands, k·p interpolation between the k-points, spin-polarised): 2.7 min on 4 vCPUs (AMD EPYC)."]}}